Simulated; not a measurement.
{"formula": "MoTe2", "space_group": "C2/m", "property": "Bader charges", "method": {"name": "r²SCAN+rVV10, with Bader's analysis of the density", "program": "our DFT code", "known_error": "In our tests on over 100 crystals, our DFT code's and VASP's mean charges of an element differed by 0.01 e in the median, and by about 0.3 e at most, in perchlorates, where our DFT code's match a calculation with all the electrons."}, "notes": ["A Bader charge is not an oxidation state: in a salt it's usually smaller, and in an alloy it also counts how the atoms share the space.", "Our own script averages the atoms' charges, and gives any maximum of the density on a bond between two like atoms of a non-metal or metalloid to those atoms.", "Electrons between the atoms, as in an electride, count as an atom's unless the density has a maximum there.", "The values leave out spin–orbit coupling."], "values": {"mean_charges_e": {"Mo": 0.65, "Te": -0.32}, "mean_basin_volumes_Å3": {"Mo": 15.4, "Te": 31.6}}, "structure": {"cell": {"a": 14.666, "b": 3.48, "c": 6.324, "beta": 102.8}, "sites": [["Mo", "4i", 0.2435, 0, 0.3164], ["Te", "4i", 0.1478, 0, 0.8762], ["Te", "4i", 0.3935, 0, 0.6548]], "relaxed_in": "r²SCAN+rVV10", "starting_structure": "a calculated one from the Alexandria database"}, "ground_state": {"method": "r²SCAN+rVV10", "program": "our DFT code", "energy_above_hull_meV_per_atom": 17, "magnetic_order": "none"}, "notes_on_the_results": {"notes": ["The remaining notes are on the crystal's structure and ground state.", "The crystal lies 17 meV per atom above another structure of this formula, a measured one (COD 9009147) in space group P6_3/mmc."]}, "run_times": {"this_property": ["Our DFT code, r²SCAN+rVV10 single point with Bader charges (6 atoms, 600 k-points): 14 s on 16 vCPUs (AMD EPYC)."]}}